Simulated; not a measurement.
{"formula": "TbDyCu2O2Se2", "space_group": "P4mm", "property": "orbital make-up of the electronic states", "method": {"name": "r²SCAN, with Löwdin's projections of the states", "program": "our DFT code", "known_error": "In our tests on 61 crystals, our DFT code and VASP agreed within 0.05 eV on a centre and 1 point on a share nine times in ten, but another choice of orbitals often changes a share by 10 to 60% of itself, and typically moves a centre by 0.1 eV, or by 0.3 for an early metal's d and 0.7 for a metal's p."}, "notes": ["Our DFT code projects the states on free atoms' orbitals, made orthogonal by Löwdin's method, and our own script averages over energy, so counts and shares are approximate.", "A shell's centre is the mean energy of the middle 80% of its filled states, over all its element's atoms, and its marks are the means around their 10% and 90% points. Its count includes its share of the bonds, so a formally empty shell has one too.", "What a shell has below the lowest energy that is counted, as in the 2s bands of N, O and F, is left out, so its count can be short.", "Energies are from the valence-band top, and states are counted down to −12 eV. A shell may have gaps between its marks, so its centre is a mean and needn't be a level. Weight in a distant band can pull a mark far out, and the centre too.", "The shares of the highest filled and the lowest empty state are means over any states that are degenerate with them. Those within 0.3 eV can differ, since a flatter band nearby can outweigh that state.", "The d shells of Tb and Dy are wide enough to take in part of the neighbours' states, so their weight in the filled states can be too high.", "These states are calculated without spin–orbit coupling, which would split Se 4p.", "The remaining notes are on the crystal's structure and ground state.", "Tb and Dy are calculated as trivalent, with their 4f electrons held in the core, so those moments and levels are left out. Their PAW files are pslibrary's, regenerated with an added f projector that was set by agreement with VASP.", "Tb's filled 4f level can really lie above the anions' bands, and narrow the gap greatly.", "r²SCAN puts Cu's and Ag's filled d levels too high, so such a compound's gap is typically 0.6 to 1.1 eV too narrow, and can close."], "caution": "Some of these results are doubtful; see the notes after them.", "structure": {"cell": {"a": 3.87, "c": 8.729}, "sites": [["Tb", "1a", 0, 0, 0], ["Dy", "1b", 0.5, 0.5, 0.2581], ["Cu", "2c", 0.5, 0, 0.6292], ["O", "2c", 0.5, 0, 0.1307], ["Se", "1a", 0, 0, 0.4479], ["Se", "1b", 0.5, 0.5, 0.8112]], "relaxed_in": "r²SCAN", "starting_structure": "a calculated one from the Open Quantum Materials Database"}, "values": {"filled_shells": {"Tb 5d": {"electrons_per_atom": 1.3, "centre_eV": -4.48, "lower_mark_eV": -5.8, "upper_mark_eV": -2.0}, "Dy 5d": {"electrons_per_atom": 1.3, "centre_eV": -4.49, "lower_mark_eV": -5.8, "upper_mark_eV": -2.1}, "Cu 3d": {"electrons_per_atom": 9.8, "centre_eV": -2.11, "lower_mark_eV": -3.8, "upper_mark_eV": -0.9}, "O 2p": {"electrons_per_atom": 4.8, "centre_eV": -4.12, "lower_mark_eV": -5.4, "upper_mark_eV": -2.9}, "Se 4p": {"electrons_per_atom": 4.9, "centre_eV": -3.69, "lower_mark_eV": -5.8, "upper_mark_eV": -0.7}}, "shares_within_0.3_eV_of_the_valence_band_top_percent": {"Se 4p": 49, "Cu 3d": 42, "O 2p": 3, "Tb 5d": 2, "Dy 5d": 2, "the rest": 2}, "shares_within_0.3_eV_of_the_conduction_band_bottom_percent": {"Se 4p": 16, "Dy 5d": 5, "Tb 5d": 4, "O 2p": 1, "the rest": 74}, "shares_of_the_highest_filled_state_percent": {"Se 4p": 53, "Cu 3d": 39, "O 2p": 4, "Dy 5d": 1, "Tb 5d": 1, "the rest": 1}, "shares_of_the_lowest_empty_state_percent": {"Se 4p": 13, "Dy 5d": 4, "Tb 5d": 3, "the rest": 81}}, "ground_state": {"method": "r²SCAN", "program": "our DFT code", "energy_above_hull_meV_per_atom": 8, "magnetic_order_without_4f_moments": "none"}, "notes_on_the_results": {"notes": ["The rest of the states lies in shells that aren't named, such as most elements' outer s, or in no orbital, as between the atoms. At the conduction-band bottom it is so large that the named shells are a poor description. Most metals' empty p shells aren't projected on, so their neighbours' counts and shares take in part of that weight."]}, "run_times": {"this_property": ["Our DFT code, r²SCAN single point with density of states (8 atoms, 147 k-points, 1,372-point k-mesh for the density of states): 17 s on 16 vCPUs (Intel Xeon)."]}}